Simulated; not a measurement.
{"formula": "CrCo7", "space_group": "Fm-3m", "property": "magnetocrystalline anisotropy and orbital moments", "method": {"name": "r²SCAN with spin–orbit coupling, by second variation with a local stand-in for r²SCAN's exchange–correlation kernel in the spins' response", "program": "dft", "known_error": "We haven't tested its orbital moments against measurements."}, "notes": ["In the calculated order, spins are opposed in all of the Co2–Cr pairs at 2.50 Å and in all of the Co1–Cr pairs at 3.54 Å. An element's sites are numbered as they come in the structure. The real crystal's pattern can be another.", "Orbital moments are means over a site's atoms, within atomic spheres, in second variation, and positive where parallel to the atom's spin.", "The finest k-mesh has 432 points, with 60 empty bands and a smearing of 0.1 eV.", "The remaining notes are on the crystal's structure and ground state.", "r²SCAN puts the magnetic metals Cr, Fe and Co too low in energy beside many of their compounds, so one that has been made can seem unstable, most of all where that element is among its competing phases.", "r²SCAN can give a metal moments that are too large, or that the real one lacks, and can choose the wrong order."], "caution": "The crystal's structure or ground state is in some doubt; see the notes after the results.", "structure": {"cell": {"a": 7.078}, "sites": [["Cr", "4a", 0, 0, 0], ["Co", "4b", 0.5, 0.5, 0.5], ["Co", "24d", 0, 0.25, 0.25]], "relaxed_in": "r²SCAN", "starting_structure": "a calculated one from the Alexandria database"}, "values": {"anisotropy_constant_MJ_per_m3": null, "spin_magnetisation_T": 1.15, "orbital_moments_μB": {"spins along a": {"Cr": -0.002, "Co1": 0.08, "Co2": 0.07}}}, "ground_state": {"method": "r²SCAN", "program": "dft", "energy_above_hull_meV_per_atom": 128, "magnetic_order": "ferrimagnetic"}, "notes_on_the_results": {"notes": ["Spin–orbit coupling is added to the collinear state by second variation. In r²SCAN the spin moments within atomic spheres are Cr −2.85, Co1 2.04, Co2 1.75 μB.", "The crystal and its order are cubic, so to second order in the coupling no direction is favoured. The fourth-order constant that is left isn't calculated. In a metal it is usually some hundredths of a MJ/m³, but can be much more where an atom has a large orbital moment.", "The remaining notes are on the crystal's structure and ground state.", "Another structure of this formula, one from Alexandria in space group P-6m2, lies 20 meV per atom below the crystal."]}, "run_times": {"this_property": ["r²SCAN single point with force-theorem magnetic anisotropy (8 atoms, 432 k-points, spin-polarised): 50 s on 4 vCPUs (Intel Xeon)."]}}